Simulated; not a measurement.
{"formula": "InGeO3", "space_group": "P-31m", "property": "point defect", "of": {"defect": "O vacancy"}, "method": {"name": "DD-RSH-CAM supercell at one k-point, with the atoms held where r²SCAN left them after a search in PBEsol, and corrected for its size", "program": "VASP 6.6.1, with our DFT code for the band gap and the permittivities, and pydefect 0.10.1 for the correction", "known_error": "Seven anion vacancies' levels were 0.2 eV from measured ones on average."}, "notes": ["Charges from +2 to −2 were calculated, in a supercell of 80 atoms whose images lie 10.6 Å apart. There, at one mean-value k-point, away from Γ, VASP relaxed eleven defect structures with PBEsol, and then, with r²SCAN, the best at each charge that the defect held. A relaxation stops, often at its first step in the second functional, once it is predicted to gain under 4 meV more in the first or 8 meV in the second, and that gain is counted. One that runs out of steps may have up to 50 meV left. The size correction (after Kumagai and Oba) uses a static permittivity of 7.9 to 10.6 by axis.", "The remaining notes are on the crystal's structure and ground state.", "The gap of an oxide of Zn, Cd, In or tetravalent Sn in r²SCAN is often half the real one."], "caution": "Some of these results are doubtful; see the notes after them.", "values": {"host_band_gap_eV": 4.09, "stable_charges": [2, 1, 0], "transition_levels": [{"charges": "+2/+1", "above_valence_band_eV": 2.18, "below_conduction_band_eV": 1.9}, {"charges": "+1/0", "above_valence_band_eV": 2.26, "below_conduction_band_eV": 1.82}]}, "structure": {"cell": {"a": 5.316, "c": 5.959}, "sites": [["In", "2c", "1/3", "2/3", 0], ["Ge", "2e", 0, 0, 0.2967], ["O", "6k", 0.317, 0, 0.1973]], "relaxed_in": "r²SCAN", "starting_structure": "a calculated one from the Alexandria database"}, "ground_state": {"method": "r²SCAN", "program": "our DFT code", "energy_above_hull_meV_per_atom": 82, "magnetic_order": "none"}, "notes_on_the_results": {"notes": ["VASP then ran DD-RSH-CAM on three of the defect's structures and on the perfect cell, with the atoms held. Those are the states that were stable in r²SCAN or might become so, and the hybrid hasn't tested any other charge. The valence-band top is the perfect cell's highest level, moved by r²SCAN's step from its k-point to the true top, and the gap of 4.1 eV is DD-RSH-CAM's by our DFT code. DD-RSH-CAM's share of exact exchange falls from 100% at short range to 26% at long range, which is the inverse of the crystal's electronic permittivity, and is half way between at 0.4 Å.", "As the Fermi level rises through the gap, the defect's charge goes from +2 to +1, then 0. (+2/+1) lies 2.18 eV above the valence-band top and 1.90 eV below the conduction-band bottom. (+1/0) lies 2.26 eV above the valence-band top and 1.82 eV below the conduction-band bottom. No negative state was found to be stable in the gap.", "Counting from the valence-band top, the study from r²SCAN's energies, in HSE06's gap of 2.7 eV, has (+2/+1) at 1.08 eV; (+1/0) at 1.24 eV. That puts (+2/+1) 1.65 eV and (+1/0) 1.50 eV below HSE06's conduction-band bottom.", "At a charge of 0, its nearest Ge (at first 1.79 Å away) moves about 0.25 Å inwards, and its 2 nearest In (at first 2.16 Å away) move by under 0.05 Å on average. At a charge of +1, with one unpaired electron and 50% of the atoms' spin on two Ge, its nearest Ge (at first 1.79 Å away) moves by under 0.05 Å on average, and its 2 nearest In (at first 2.16 Å away) move about 0.15 Å outwards. At a charge of +2, its nearest Ge (at first 1.79 Å away) moves about 0.6 Å outwards, and its 2 nearest In (at first 2.16 Å away) move about 0.25 Å outwards.", "At a charge of +1, DD-RSH-CAM leaves a force of 1.2 eV/Å, net of any in the perfect cell, on an atom, so that state might gain up to some tenths of an eV by relaxing.", "The charge +1 is stable by only 0.04 eV, which is within this method's error, so it may not be stable at all. In our tests on nine oxides of Zn, Cd or main-group metals, DD-RSH-CAM's gap was always wider than the measured one, by 0.7 eV on average. So this gap may be too wide, and levels may lie nearer one edge or both than is given."]}, "run_times": {"this_property": ["Our DFT code, r²SCAN DFPT permittivity and Born charges with their ground state (10 atoms, 5×5×5 k-mesh, further k-points of its own for the field's response): 20 s on 16 vCPUs (AMD EPYC).", "Our DFT code, RPA@r²SCAN dielectric matrix at one q-point with its ground state (10 atoms, 3 k-points, 1,309 empty bands, 150 eV screening cutoff): 10 s on 16 vCPUs (AMD EPYC).", "Our DFT code, DD-RSH-CAM single point (10 atoms, 81 k-points): 30 s on 16 vCPUs (AMD EPYC).", "Our DFT code, DD-RSH-CAM's screened stand-in single point with band energies (10 atoms, 81 k-points, bands at 2 k-points): 47 s on 16 vCPUs (AMD EPYC).", "Our DFT code, r²SCAN single point (10 atoms, 81 k-points): 6 s on 4 vCPUs (AMD EPYC).", "Our DFT code, HSE06 single point with band energies (10 atoms, 81 k-points, bands at 2 k-points): 32 s on 16 vCPUs (AMD EPYC).", "Our DFT code, r²SCAN single point with band energies (10 atoms, 180 k-points, bands at 4 k-points): 7 s on 4 vCPUs (AMD EPYC).", "Our DFT code, r²SCAN DFPT Γ-point phonons, permittivity and Born charges with their ground state (10 atoms, 5×5×5 k-mesh, further k-points of its own for the field's response): 1.7 min on 4 vCPUs (Intel Xeon 6975P-C).", "pydefect, finite-size charge corrections, 13 runs: 2 to 3 s each on 4 vCPUs (AMD EPYC), summing to 34 s.", "Its runs, timed or not, include those on the perfect crystal, and the semilocal search for the defect's structures."]}}